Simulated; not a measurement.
{"material": "amorphous Ge₅Te₇₉Se₁₆", "nominal_atomic_percent": {"Ge": 5.0, "Se": 16.0, "Te": 79.0}, "how_its_cells_were_made": "A learned potential (a NEP) cooled 6 melts of about 100 atoms (starting temperature 1200 K) at 0.7 to 2.1 K/ps, under 0.3 GPa, and another, PET-MAD, annealed them. VASP, in r²SCAN+rVV10 without spin, then relaxed each glass's atoms and volume at 0 K. The melts were cooled under a load, which was chosen to bring six trial glasses near their measured densities. So fast a quench leaves more disorder than a real glass has, and the composition may really crystallise or unmix.", "cell": "Number 2 of 6. One cell's values scatter about the glass's.", "atoms_in_the_cell": {"Ge": 5, "Se": 16, "Te": 79}, "structure": {"method": "A learned potential's quench, last relaxed in r²SCAN+rVV10 by our DFT code.", "cubic_cell_side_angstrom": 15.242, "positions_angstrom": {"Ge": [[2.42, 11.02, 0.06], [1.34, 9.18, 2.36], [11.01, 1.11, 3.63], [8.85, 10.62, 8.47], [13.21, 15.06, 0.99]], "Se": [[0.45, 13.89, 13.64], [8.17, 12.26, 0.29], [6.94, 8.46, 6.14], [14.72, 0.61, 14.52], [6.13, 5.16, 3.98], [10.15, 14.14, 3.31], [9.2, 2.64, 3.59], [3.43, 10.35, 2.12], [11.17, 5.57, 3.39], [8.56, 3.61, 14.89], [11.38, 13.81, 0.23], [3.38, 9.96, 6.19], [12.42, 1.21, 5.52], [8.87, 9.26, 10.48], [0.19, 10.33, 0.61], [12.38, 1.92, 1.83]], "Te": [[12.15, 11.71, 2.14], [1.66, 1.75, 6.01], [11.24, 4.71, 7.14], [6.55, 15.23, 1.05], [8.39, 7.04, 0.67], [7.21, 3.91, 8.85], [11.47, 2.65, 8.86], [13.56, 6.72, 0.15], [0.87, 6.92, 11.08], [3.36, 1.52, 11.41], [1.44, 11.12, 11.79], [13.73, 5.9, 2.86], [9.51, 0.01, 10.63], [14.74, 4.2, 5.4], [8.19, 14.88, 13.07], [2.1, 6.22, 4.87], [4.23, 8.1, 4.72], [14.96, 12.95, 6.37], [4.07, 6.41, 7.82], [10.1, 7.8, 2.78], [8.46, 11.06, 2.48], [14.41, 4.41, 14.11], [11.55, 9.76, 0.09], [8.6, 2.76, 6.11], [14.41, 13.59, 2.78], [12.15, 10.8, 6.78], [4.85, 13.45, 2.35], [6.12, 1.45, 5.83], [0.32, 8.59, 8.18], [10.33, 7.05, 12.98], [11.98, 0.27, 11.92], [0.4, 9.73, 4.7], [4.52, 7.07, 0.14], [12.46, 3.69, 11.29], [6.96, 7.64, 9.93], [6.54, 12.29, 4.19], [1.45, 0.58, 3.45], [2.16, 13.05, 5.07], [6.59, 11.81, 8.11], [9.15, 5.99, 8.88], [1.25, 3.0, 2.05], [13.0, 9.55, 3.92], [4.37, 3.72, 5.22], [0.32, 11.41, 8.65], [10.76, 5.05, 14.84], [4.55, 1.89, 8.9], [12.11, 11.63, 13.3], [0.69, 2.31, 10.93], [3.1, 2.45, 0.07], [5.49, 2.51, 1.43], [12.75, 8.29, 7.67], [3.37, 14.81, 6.87], [12.76, 9.84, 11.23], [1.62, 6.51, 2.14], [6.13, 7.18, 12.93], [15.12, 0.5, 9.0], [2.2, 4.64, 8.97], [5.01, 13.84, 11.46], [6.78, 11.6, 11.66], [6.27, 8.58, 1.68], [7.77, 5.98, 5.79], [9.65, 1.26, 14.74], [13.75, 13.89, 10.58], [11.53, 14.48, 7.05], [3.25, 9.53, 13.28], [7.49, 3.29, 11.53], [2.76, 13.59, 14.84], [3.6, 8.98, 8.68], [10.92, 12.04, 9.11], [14.84, 5.16, 7.98], [14.81, 8.76, 12.8], [1.62, 5.29, 13.26], [12.19, 6.39, 10.96], [2.97, 12.61, 9.89], [5.21, 4.64, 12.25], [6.24, 10.84, 14.25], [9.43, 9.28, 6.27], [9.14, 13.91, 5.66], [6.28, 14.58, 8.98]]}}, "density": {"method": "The volume that VASP's r²SCAN+rVV10 gave after the learned potential's quench.", "known_error": "It was about 4% under the measured density in 32 chalcogenide glasses and films.", "g_per_cm3": 5.49}, "thermal_conductivity": {"method": "Calculated by the harmonic theory of Allen and Feldman, in r²SCAN+rVV10 without spin, by our plane-wave PAW DFT code. That relaxed the cell's atoms again at its volume, to 0.003 eV/Å, and found its force constants by perturbation theory, at 300 eV and Γ. They were interpolated to 4×4×4 wavevectors. The long-ranged forces of the Born charges are left out in this cell, where the filled and empty levels at that k-point, which may be a defect's, lie within 0.5 eV, and the levels there are smeared by 0.05 eV. A mode's diffusivity sums its couplings to the others by the heat flux, and we gave that sum's delta function a Gaussian's standard deviation of 0.25 meV, which is four spacings of the lower half of the modes. The modes have Bose–Einstein statistics, and the structure is frozen at every temperature. Anharmonicity, the long free paths of sound waves, any electrons' heat and a film's interfaces are left out.", "known_error": "It usually reads low, and it failed its check on changes. For about 35 chalcogenide glasses and films at room temperature, it gave a median of about 0.75 of the measured value, and 0.6 to 1.15 for eight in ten. Most bulk selenides read about 0.7, as did Ge₂Sb₂Te₅, the best-measured film, while one laboratory's films and two Te-rich glasses mostly read high. It followed the changes among bulk Ge–Ga–Se glasses, but among like tellurides it did worse than assuming none. Other temperatures are unchecked, and many such glasses soften or crystallise below 600 K.", "at_300_k_w_per_m_k": 0.125, "along_x_y_and_z_at_300_k_w_per_m_k": [0.129, 0.132, 0.114], "by_temperature_w_per_m_k": {"100 K": 0.119, "150 K": 0.123, "200 K": 0.124, "250 K": 0.125, "300 K": 0.125, "400 K": 0.125, "500 K": 0.126, "600 K": 0.126}}, "notes_on_the_results": {"remarks": ["1 of the 6 melts showed Bragg peaks at first, and ended amorphous only when cooled again, faster."]}, "run_times": ["r²SCAN+rVV10 relaxation, perturbation theory and Allen–Feldman sums in our DFT code (100 atoms): 3,123 s on 16 vCPUs (AMD EPYC)."]}